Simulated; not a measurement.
{"formula": "NaIn2UCl6", "space_group": "R3", "property": "magnetic ground state among collinear orders", "method": {"name": "r²SCAN+U (U = 1 eV on uranium)", "program": "dft", "known_error": "On oxides and halides of Ce and uranium we have tested it on only two measured magnets, which are too few to give its error."}, "notes": ["The moments are spins alone, and a site's is that within a sphere whose radius is about 0.4 of its atom's shortest bond.", "The values with spin–orbit coupling rest on a further run, with no atom moved and the spins started along c. All the others leave it out. A small change in an actinide's spin doesn't show that the coupling matters little.", "The moments on uranium are the spins alone, without the orbital moment, which opposes the spin and is usually as large or larger. The real moments on uranium, and their order, may be quite different, or they may vanish.", "In our tests on UO₂, CeO₂ and CeF₃, the gap in r²SCAN+U was about 1 to 3 eV too narrow (against the measured gaps in Chen and Kaltsoyannis, J. Phys. Chem. C 126, 11426, 2022; Lukens et al., Chemical Science, 2023; and Itoh et al., Journal of Luminescence, 2009).", "With spin–orbit coupling a gap in r²SCAN+U is usually too narrow, so it needn't be nearer the real one than the gap without."], "caution": "Some of these results are doubtful; see the notes after them.", "values": {"magnetic_order": "ferromagnetic", "kind_of_order_is_decided_in_this_method": false, "net_moment_μB_per_formula_unit": 3.0, "magnetisation_T": 0.11, "site_moments_μB": {"U": 2.71}, "with_spin_orbit": {"sizes_of_spin_moments_μB": {"U": 2.6}, "net_spin_moment_μB_per_formula_unit": 2.9}, "without_it_on_the_same_k_points": {"sizes_of_spin_moments_μB": {"U": 2.71}, "net_spin_moment_μB_per_formula_unit": 3.0}, "list_of_orders": [{"order": "parallel spins", "energy_meV_per_magnetic_atom": 0}, {"order": "spins opposed in 1/3 of the U–U pairs at 7.61 Å", "energy_meV_per_magnetic_atom": 0.1}, {"order": "spins opposed in all of the U–U pairs at 7.61 Å", "energy_meV_per_magnetic_atom": 0.1}, {"order": "spins opposed in 2/3 of the U–U pairs at 7.61 Å", "energy_meV_per_magnetic_atom": 0.1}]}, "structure": {"cell": {"a": 7.649, "c": 18.598}, "sites": [["Na", "3a", 0, 0, 0], ["In", "3a", 0, 0, 0.2188], ["In", "3a", 0, 0, 0.7228], ["U", "3a", 0, 0, 0.5036], ["Cl", "9b", 0.017, 0.5866, 0.7637], ["Cl", "9b", 0.0258, 0.4284, 0.2656]], "relaxed_in": "r²SCAN+U (U = 1 eV on uranium)", "starting_structure": "a calculated one from the Alexandria database"}, "ground_state": {"method": "r²SCAN+U", "program": "dft", "energy_above_hull_meV_per_atom": 39}, "notes_on_the_results": {"notes": ["By their coarse meshes of k-points, the list's energies can be several meV off.", "The magnetic order is undecided, since the lowest states are too close to rank with confidence. One of them has opposed spins and no net moment, and the values are for another. The spins lie 7.6 Å or more apart and hardly couple, so they would be paramagnetic at all but the lowest temperatures.", "This is the lowest state found from five collinear starts. The list's distances and energies, per U, are from rougher runs with fewer k-points, on the structure relaxed from parallel spins. With the full k-points, and relaxed only where that promised a gain, the best other state lies 0.1 meV per U higher. The list leaves out the state without moments, which lies at +2779.", "The electrons with a U may settle in several states, and this is the lowest that a search found in this cell."]}}